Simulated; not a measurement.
{"formula": "CrCo4Ni", "space_group": "P4/mmm", "property": "optical response and colour of a metal", "method": {"name": "r²SCAN", "program": "dft", "known_error": "In our tests on 21 metals, its reflectance near 633 nm missed the measured one by 4 percentage points in the median, but by 19 to 28 in copper, TiN and AuAl₂, and in an earlier test by 38 in VN."}, "notes": ["The spectrum is that of independent particles, without local fields or spin–orbit coupling. The free electrons' damping isn't calculated, but taken as 0.1 eV. The transitions between bands are smeared by 0.1 eV, and their lifetimes, which would smooth peaks and dips, are left out.", "A reflectance is a flat surface's at normal incidence, and the colour is that of its mirror reflection in daylight. They and ε are means over polarisations. The film is free-standing and has that mean ε, and the sunlight is AM1.5G. The sphere is far smaller than the wavelength, and a value for a range is a mean over photon energy. The dip is the lowest clear local minimum from 390 to 750 nm, and its place is only rough.", "These are the figures of the magnetic order that is given, and can change much with that order. The plasma energy and colour can be far off if the moments are false.", "The lowest plasmon is taken as the first energy at which ε₁ rises through zero with an ε₂ under 2, or under 5 if that zero is sharp. The strongest peak of energy loss can lie far higher. Over 8 eV ε₁ often grazes zero, so the plasmon can be many eV wide, and another zero could have counted. Its energy hasn't been tested against measurement.", "The remaining notes are on the crystal's structure and ground state.", "r²SCAN puts the magnetic metals Cr, Fe and Co too low in energy beside many of their compounds, so one that has been made can seem unstable, most of all where that element is among its competing phases.", "r²SCAN can give a metal moments that are too large, or that the real one lacks, and can choose the wrong order."], "caution": "The crystal's structure or ground state is in some doubt; see the notes after the results.", "values": {"unscreened_plasma_energy_of_free_electrons_eV": 5.56, "least_unscreened_plasma_energy_over_polarisations_eV": 4.71, "polarisation_of_plasmon_and_onset": "across c", "lowest_plasmon_eV": 12.38, "interband_onset_eV": null, "reflectance_percent": {"450 nm": 62, "550 nm": 63, "633 nm": 67, "650 nm": 67}, "permittivity_at_633_nm": {"ε1": -11, "ε2": 29}, "dip_in_reflectance": {"wavelength_nm": 520, "reflectance_percent": 62}, "interband_ε2": {"0.5 eV": 90, "0.75 eV": 88, "1 eV": 59, "1.25 eV": 43, "1.5 eV": 36, "2 eV": 28, "3 eV": 20, "5 eV": 4.9}, "plasmonic_quality_−ε1/ε2_at_633_nm": 0.39, "colour_CIELAB": {"L*": 84, "a*": 3, "b*": 1, "C*": 3}, "sunlight_absorbed_by_an_opaque_piece_percent": 30, "daylight_through_a_10_nm_film_percent": 17, "width_of_hyperbolic_range_eV": 0.0, "absorption_of_a_small_sphere_in_water_um2_per_um3": {"400 to 700 nm": 11, "700 to 1350 nm": 3.2}, "mean_interband_ε2_from_800_to_2500_nm": 62}, "structure": {"cell": {"a": 2.462, "c": 10.683}, "sites": [["Cr", "1a", 0, 0, 0], ["Co", "2g", 0, 0, 0.3342], ["Co", "2h", 0.5, 0.5, 0.173], ["Ni", "1d", 0.5, 0.5, 0.5]], "relaxed_in": "r²SCAN", "starting_structure": "a calculated one from the Alexandria database"}, "ground_state": {"method": "r²SCAN", "program": "dft", "energy_above_hull_meV_per_atom": 148, "magnetic_order": "ferromagnetic", "kind_of_order_is_decided_in_this_method": false}, "notes_on_the_results": {"notes": ["The free electrons' plasma energy is 5.56 eV (5.9 across c and 4.7 along c). The plasmon is given for light polarised across c, where the crystal conducts best. With the transitions between bands, the lowest plasmon lies at 12.38 eV, where that polarisation's ε₁ rises through zero and ε₂, with the free electrons' part, is 1.7.", "Up to 8 eV, the mean ε₂ of the transitions between bands has a local peak of 5.4 at 7.1 eV. For light polarised across c, the ε₂ of the transitions between bands is already over 1 at 0.3 eV, the lowest energy that is looked at, so no onset is given. A clear window, in which it stays under 1 just above the plasmon, is looked for only where the plasmon lies under 5 eV.", "The absorption of a small sphere of it in water has no strong, clear peak between 0.5 and 5 eV, but rises to 99 μm² per μm³ by 5 eV. The sphere's plasmon needs ε₁ near −3.5 and a small ε₂.", "The remaining notes are on the crystal's structure and ground state.", "The magnetic order is undecided, since the lowest states are too close to rank with confidence."]}, "run_times": {"this_property": ["r²SCAN single point with independent-particle optics (6 atoms, 1,568 k-points, 784-point k-mesh for the optics, 109 bands, k·p interpolation between the k-points, spin-polarised): 3.8 min on 4 vCPUs (AMD EPYC)."]}}